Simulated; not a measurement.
{"formula": "MgSn", "space_group": "C2/m", "property": "plasma frequency and Fermi velocity", "method": {"name": "r²SCAN", "program": "The DFT code and BoltzTraP2 26.3.1", "known_error": "In our tests on 28 metals, its plasma frequencies missed the measured ones by 13% in the median and were mostly too high, most of all in the magnets Fe and FeSn, at 1.7 and 2.6 times the measured."}, "notes": ["BoltzTraP2 interpolated the bands from 1700 irreducible k-points. The sums over the Fermi surface are at 300 K, without spin–orbit coupling. The plasma frequency is Drude's, unscreened. All electrons are taken to have one mean free path λ, which isn't calculated. Correlations that make electrons heavier are left out.", "The remaining notes are on the crystal's structure and ground state.", "r²SCAN puts grey tin, the reference for Sn, about 0.1 eV per atom too far below white tin, the metal (against the real difference in Mehl et al., arXiv:2010.07168). So a metal's formation energy can be about 0.1 eV too high for each Sn atom, as our fit to measured intermetallics also finds, with a wide scatter. That changes its energy above the hull only where elemental Sn is a competing phase."], "caution": "The crystal's structure or ground state is in some doubt; see the notes after the results.", "values": {"plasma_frequency_eV": 7.0, "rms_fermi_velocity_1e5_m_per_s": 11.1, "resistivity_times_mean_free_path_1e-16_ohm_m2": 12.1, "lowest_plasma_frequency_eV": 5.36, "highest_plasma_frequency_eV": 8.65, "resistivity_times_mean_free_path_along_best_axis_1e-16_ohm_m2": 8.89, "resistivity_times_mean_free_path_along_worst_axis_1e-16_ohm_m2": 17.0}, "structure": {"cell": {"a": 11.508, "b": 3.405, "c": 5.093, "beta": 106.93}, "sites": [["Mg", "4i", 0.1294, 0, 0.2664], ["Sn", "4i", 0.388, 0, 0.2466]], "relaxed_in": "r²SCAN", "starting_structure": "a calculated one from the Alexandria database"}, "ground_state": {"method": "r²SCAN", "program": "dft", "energy_above_hull_meV_per_atom": 120, "magnetic_order": "none"}, "notes_on_the_results": {"notes": ["The plasma frequency is 8.65 eV along b, 6.58 at 13° from the normal to the bc plane and 5.36 at 13° from c, with a root mean square of 7.00. On their own k-mesh, these sums have 0.36 states per eV and atom at the Fermi level.", "The resistivity times λ is 8.89 × 10⁻¹⁶ Ω m² along b, 13.0 at 3° from the normal to the bc plane and 17.0 at 3° from c, with a harmonic mean of 12.1.", "The remaining notes are on the crystal's structure and ground state.", "Another structure of this formula, one from the Materials Project in space group R-3m, lies 16 meV per atom below the crystal."]}, "run_times": {"this_property": ["r²SCAN single point with band energies, 3 runs (4 atoms, 450 k-points): from 10 s to 13 s (both of those: bands at 320 k-points) on 4 vCPUs (AMD EPYC), summing to 35 s.", "r²SCAN single point with band energies, 2 runs (4 atoms, 450 k-points): 6 s (bands at 613 k-points) and 9 s (bands at 1,700 k-points) on 16 vCPUs (AMD EPYC).", "BoltzTraP2, band interpolation and Boltzmann transport, 3 runs (4 atoms, 4 bands): from 9 s (238 irreducible k-points) to 20 s (1,700 irreducible k-points) on 4 vCPUs (AMD EPYC), summing to 40 s.", "Together these used 9.0 vCPU-minutes."]}}